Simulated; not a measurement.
{"formula": "CuMg3O4", "space_group": "Pm-3m", "property": "orbital make-up of the electronic states", "method": {"name": "r²SCAN, with Löwdin's projections of the states", "program": "our DFT code", "known_error": "In our tests on 61 crystals, our DFT code and VASP agreed within 0.05 eV on a centre and 1 point on a share nine times in ten, but another choice of orbitals often changes a share by 10 to 60% of itself, and typically moves a centre by 0.1 eV, or by 0.3 for an early metal's d and 0.7 for a metal's p."}, "notes": ["Our DFT code projects the states on free atoms' orbitals, made orthogonal by Löwdin's method, and our own script averages over energy, so counts and shares are approximate.", "A shell's centre is the mean energy of the middle 80% of its filled states, over all its element's atoms, and its marks are the means around their 10% and 90% points. Its count includes its share of the bonds, so a formally empty shell has one too.", "What a shell has below the lowest energy that is counted, as in the 2s bands of N, O and F, is left out, so its count can be short.", "Energies are from the Fermi level, and states are counted down to −12 eV. A shell may have gaps between its marks, so its centre is a mean and needn't be a level. Weight in a distant band can pull a mark far out, and the centre too.", "Densities of states are of both spins, and are converged to about 5%, except beside narrow peaks and in dips. Those at the Fermi level are averaged over about 0.1 eV, so beside a steep edge they take in its tail.", "The rest of the states lies in shells that aren't named, such as most elements' outer s, or in no orbital, as between the atoms. Most metals' empty p shells aren't projected on, so their neighbours' counts and shares take in part of that weight.", "The remaining notes are on the crystal's structure and ground state.", "Without a U, r²SCAN can turn an insulating oxide or halide with moments into a metal.", "r²SCAN can give a metal moments that are too large, or that the real one lacks, and can choose the wrong order."], "structure": {"cell": {"a": 4.199}, "sites": [["Cu", "1a", 0, 0, 0], ["Mg", "3c", 0, 0.5, 0.5], ["O", "1b", 0.5, 0.5, 0.5], ["O", "3d", 0.5, 0, 0]], "relaxed_in": "r²SCAN", "starting_structure": "a calculated one from the Materials Project"}, "values": {"filled_shells": {"Cu 3d": {"electrons_per_atom": 9.3, "centre_eV": -2.62, "lower_mark_eV": -5.3, "upper_mark_eV": -1.1}, "O 2p": {"electrons_per_atom": 5.4, "centre_eV": -4.23, "lower_mark_eV": -6.3, "upper_mark_eV": -2.3}}, "states_at_the_fermi_level_per_eV_per_atom": 0.15, "mean_states_per_eV_per_atom_in_ranges_from_the_fermi_level": {"−1.5 to 0 eV": 0.17, "−0.3 to 0 eV": 0.14, "0 to 0.3 eV": 0.15, "0 to 1.5 eV": 0.083}, "shares_at_the_fermi_level_percent": {"Cu 3d": 57, "O 2p": 39, "the rest": 4}, "states_at_the_fermi_level_per_eV_per_atom_of_its_element": {"Cu 3d": 0.7, "O 2p": 0.12}}, "ground_state": {"method": "r²SCAN", "program": "our DFT code", "energy_above_hull_meV_per_atom": 30, "magnetic_order": "antiferromagnetic"}, "notes_on_the_results": {"notes": ["Within 1.5 eV of the Fermi level the density of states, per eV and atom and averaged over about 0.1 eV, is highest (0.21) at −1.25 eV. Within 1.5 eV of the Fermi level it is lowest (0.000) at the upper end of that range."]}, "run_times": {"this_property": ["Our DFT code, r²SCAN single point with density of states (16 atoms, 405 k-points, 2,048-point k-mesh for the density of states, spin-polarised): 29 s on 16 vCPUs (Intel Xeon)."]}}